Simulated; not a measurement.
{"formula": "La12Ni6Zn", "space_group": "Im-3", "property": "electron–phonon coupling and superconductivity", "method": {"name": "Harmonic phonons and their coupling to the electrons by linear response in r²SCAN, without spin–orbit coupling, and then the isotropic Eliashberg equations, with an assumed μ* of 0.13, the conventional value (arXiv:cond-mat/9604124), which we take at the phonons' root mean square energy", "program": "dft", "known_error": "In our tests on 39 superconductors it gave 0.3 to 5.5 times the measured transition temperature, and typically 1.3 times, on 20 its λ was typically 1.5 times the value inferred from experiment, and a few metals that hardly superconduct, or don't, got transitions of up to 12 K."}, "notes": ["The mesh of phonons stands for a supercell 18 Å wide. The electrons' smearing of 0.4 eV, with which the phonons were calculated, can hide a weak charge-density wave. For the sums over the Fermi surface, the phonons and their coupling were interpolated onto a much denser mesh.", "In our test, V and two compounds of Ni got three to five times their measured transitions, and other crystals that are rich in V, Cr or Ni may too.", "Our own script gets the gap at 0 K, which is Δ and not 2Δ, from the isotropic transition by Mitrović's fit, the coherence length from that gap, and the penetration depth from λ and the plasma energy, as means over directions for a crystal without defects."], "caution": "Some of these results are doubtful; see the notes after them.", "structure": {"cell": {"a": 10.156}, "sites": [["La", "24g", 0, 0.1821, 0.3095], ["Ni", "12e", 0.1266, 0, 0.5], ["Zn", "2a", 0, 0, 0]], "relaxed_in": "r²SCAN", "starting_structure": "a calculated one from the Alexandria database"}, "values": {"electron_phonon_coupling_lambda": 1.11, "lambda_by_the_element_that_moves": {"La": 0.8, "Ni": 0.27, "Zn": 0.04}, "three_lowest_branches_share_of_lambda_percent": 22, "most_strongly_coupled_share_of_the_zone_that_gives_half_of_lambda_percent": 48, "superconducting_temperature_K": 4.6, "superconducting_temperature_at_other_mu_star_K": {"0.10": 5.4, "0.16": 3.8}, "superconducting_temperature_anisotropic_K": 4.6, "superconducting_temperature_by_mcmillans_formula_K": 4.7, "superconducting_temperature_by_allen_and_dynes_formula_K": 5.0, "superconducting_gap_meV": 0.78, "gap_spread_percent": 31, "london_penetration_depth_nm": 130, "coherence_length_nm": 32, "sommerfeld_coefficient_with_phonon_enhancement_mJ_per_K2_per_mol_of_formula_units": 80, "states_of_both_spins_at_fermi_level_per_eV_per_atom": 0.85, "plasma_energy_eV": 2.2, "root_mean_square_fermi_speed_1e6_m_per_s": 0.25, "coupling_weighted_logarithmic_mean_phonon_energy_meV": 5.7, "coupling_weighted_root_mean_square_phonon_energy_meV": 7.5, "lambda_times_mean_square_phonon_energy_meV2": 62, "phonon_energy_below_which_half_of_lambda_lies_meV": 5.5, "highest_phonon_energy_meV": 20}, "ground_state": {"method": "r²SCAN", "program": "dft", "energy_above_hull_meV_per_atom": 0, "magnetic_order": "none"}, "notes_on_the_results": {"notes": ["The density of states is averaged over much less than 0.1 eV, and a mean over that range differs from it.", "The anisotropic transition temperature is from equations that let the gap vary over the Fermi surface, and follow the density of states away from the Fermi level. At a quarter of that temperature, the middle 90% of the states at the Fermi level have gaps of 0.65 to 0.89 meV, a spread of 31% of their mean.", "With an eighth of the points on the mesh for the Fermi surface, λ comes out 3% higher, and the transition 0.2 K higher. The full mesh's density of states is within 3% of the converged one. The phonons' own mesh wasn't refined."]}, "run_times": {"this_property": ["r²SCAN single point, 2 runs (19 atoms): 7 s (3×3×3 k-mesh) and 76 s (6×6×6 k-mesh) on 4 vCPUs (Intel Xeon).", "r²SCAN relaxation (19 atoms, 5×5×5 k-mesh, 2 steps): 60 s on 4 vCPUs (Intel Xeon Platinum 8375C).", "r²SCAN DFPT electron–phonon coupling with its ground state, Boltzmann resistivity and Eliashberg equations (19 atoms, 4×4×4 k-mesh, 2×2×2 q-mesh, 10×10×10 fine k- and q-mesh): 32 min on 60 vCPUs (AMD EPYC).", "Together these used 32 vCPU-hours."]}}